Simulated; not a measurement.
{"material": "amorphous SiO₂/largely crystalline HfO₂ with an oxide layer of 75% Sm and 25% Ga", "family": "dipole layers between amorphous silica and largely crystalline hafnia", "design": {"dopant": "Sm", "codopant": "Ga", "share": 25}, "added_cations_1e14_per_cm2": {"Ga": 1.81, "Sm": 5.44}, "method": "Learned potentials made this structure. NEP89 quenched the two films, and PET-MAD relaxed them, and then, with every mass set to 25 u, melted the middle of the stack at 5000 K, held it at 3200 K for 4.5 ps, cooled it to 1400 K in 9 ps and then to 100 K, and relaxed it. r²SCAN in our DFT code at 500 eV (PAW, Γ point, dipole correction) then relaxed it for up to 12 steps, towards 0.12 eV/Å. Atoms tagged 0 stayed where the potentials put them, and those tagged 2 moved as one body. The undoped stacks' and crystalline oxides' values were calculated beforehand in our DFT code, with the same PAW files. A threshold shift is the vacuum step of a blank, which is the same stack with a layer of HfO₂, less this stack's. The learned potential is poor for open 4f shells, so it melted Y in place of Sm, and only the DFT relaxation tells the two apart. There Sm is trivalent, with its 4f electrons held in the core, so their levels are left out of the gap.", "check_against_measurements": "This method missed its check: for six elements, differences between mean shifts were 0.32 V off, where 0.25 was allowed and predicting no change gives 0.44. That supports a large change's direction, and not its size. The other quantities are unchecked. No measured shift was compared for Ga. No measured shift was compared for Sm.", "limits": "There is no silicon channel, gate metal or fixed charge, and the layer was put at the interface by hand. The potentials have no explicit long-range electrostatics. PET-MAD's energies favour large dipoles more than r²SCAN's do, so it probably exaggerates differences between layers. The slab's free faces can set its gap. The melt's height is fixed by an assumed volume for each oxide, which the added thickness mostly repeats.", "note": "This is one small glass. Its step scatters from glass to glass by 0.6 to 1.2 V, depending on the layer, so only the mean of many is a prediction. A state's shares are as our DFT code divides it among the atoms, and another division would give other shares.", "caution": "Some of these results are doubtful; see the notes after them.", "zero_of_the_shifts": "The blank only adds HfO₂ to HfO₂, which should shift nothing, yet its vacuum step lies 0.26 ± 0.05 V from that of the stack with no layer, for an unknown cause. So the zero of these shifts is unsure by about that much, and those from the blank were mostly more negative than the measured ones.", "threshold_shift_of_all_cells_V": {"mean": -0.354, "standard_error": 0.072, "cells": 126, "mean_from_the_stack_with_no_layer": -0.102}, "r2SCAN": {"vacuum_step_hafnia_less_silica_eV": -0.899, "slab_gap_eV": 3.527, "highest_filled_state_shares": {"Si": 0.0, "O": 0.96, "Hf": 0.04, "Sm": 0.0, "Ga": 0.0}, "lowest_empty_state_shares": {"Si": 0.0, "O": 0.4, "Hf": 0.49, "Sm": 0.1, "Ga": 0.01}, "threshold_shift_V": -0.706, "largest_force_left_eV_per_angstrom": 0.065, "dopants": {"Ga": {"effective_coordination_number": 3.72, "oxygen_bond_angstrom": 1.848, "share_of_its_oxygens_on_Si": 0.38, "share_of_its_oxygens_on_Hf": 0.62}, "Sm": {"effective_coordination_number": 5.23, "oxygen_bond_angstrom": 2.346, "share_of_its_oxygens_on_Si": 0.44, "share_of_its_oxygens_on_Hf": 0.56}}, "Si_O_Si_bridges": 39, "oxygens_on_one_Si": 18, "O_O_bonds": 0}, "structure_from_the_learned_potentials": {"cell_angstrom": [10.5, 10.5, 29.0], "elements": "Si Si O O Si O O Si O Si Si Si O O O O Si Si O O O O Si O O O O O Si O Si O O O O O Si O Si O Si O O O O O O O O O Si O Si Si Si Si O Si O O O O O Si Si O O O O O O Si O Hf O Hf O O O O O O O O O Hf O Hf Hf O O O O O O Hf Hf O Hf Hf O O O O O O Hf Hf O Hf Hf Hf O O Hf O Hf O O Hf O Hf O O Hf Hf O Hf O O O O O O Hf O O O O Hf O Hf O O Sm O O O O O Sm O O Sm Sm O O O Ga Ga O Sm Sm O", "tags": "01100001000110100010110101011010010101101011100000010111000111101101010122212111112121121221121211112112222111212221222222221211222111221122111111111111111111111111", "positions_angstrom": [[4.136, 7.156, 6.224], [7.605, 8.829, 12.538], [8.092, 3.272, 11.466], [8.192, 3.64, 8.543], [0.783, 10.255, 5.876], [3.46, 0.611, 8.908], [5.888, 6.121, 8.443], [3.757, 6.415, 11.475], [10.328, 5.417, 7.821], [1.398, 2.364, 6.37], [1.23, 7.497, 5.796], [9.488, 0.44, 19.02], [3.313, 5.124, 10.606], [1.045, 3.868, 5.946], [2.968, 2.688, 10.223], [9.166, 0.664, 8.742], [3.33, 0.616, 7.301], [4.938, 7.411, 8.84], [4.789, 6.075, 12.636], [4.761, 0.127, 6.762], [0.457, 4.758, 12.236], [2.252, 6.078, 18.578], [5.347, 4.935, 7.421], [2.981, 0.37, 11.588], [4.253, 4.158, 8.33], [10.145, 9.598, 18.392], [7.31, 9.97, 6.977], [1.056, 6.235, 9.892], [8.965, 7.047, 10.67], [4.71, 5.647, 6.105], [8.734, 3.849, 10.042], [0.608, 2.029, 7.751], [0.932, 1.259, 5.241], [1.045, 0.805, 9.997], [3.703, 7.352, 7.783], [4.393, 7.445, 10.365], [5.804, 9.42, 7.046], [5.443, 3.632, 10.772], [0.93, 6.143, 11.527], [8.168, 1.87, 6.596], [10.448, 1.605, 9.146], [9.794, 10.191, 6.473], [6.48, 9.957, 12.349], [5.912, 5.119, 15.251], [2.281, 9.584, 13.905], [0.265, 6.257, 5.352], [1.03, 7.616, 7.425], [5.348, 8.243, 5.978], [2.071, 10.156, 6.895], [5.714, 8.797, 8.549], [7.937, 3.423, 6.969], [10.088, 2.936, 10.003], [8.584, 0.428, 7.22], [2.634, 1.12, 10.2], [4.082, 3.856, 9.96], [10.484, 1.493, 14.456], [6.418, 3.913, 6.792], [10.377, 4.962, 6.259], [2.784, 7.264, 5.368], [2.279, 6.831, 12.132], [7.573, 7.933, 13.893], [8.758, 5.438, 10.411], [0.669, 2.432, 15.593], [0.256, 6.779, 8.59], [2.485, 0.481, 13.128], [8.976, 9.747, 12.642], [2.973, 2.084, 6.672], [9.498, 7.609, 9.228], [0.846, 8.879, 5.025], [10.162, 7.197, 11.823], [8.918, 4.305, 6.014], [4.984, 1.662, 14.641], [3.554, 0.37, 23.911], [10.174, 7.367, 22.447], [6.04, 2.118, 22.147], [0.823, 5.524, 19.813], [6.038, 5.617, 22.154], [9.632, 5.62, 18.615], [2.987, 0.807, 16.696], [5.068, 0.64, 20.282], [4.624, 6.99, 19.908], [2.216, 0.535, 20.049], [0.789, 9.116, 22.155], [2.228, 4.131, 20.34], [0.787, 5.618, 22.16], [5.63, 7.655, 18.119], [4.63, 2.832, 15.773], [2.261, 2.118, 23.539], [3.747, 0.508, 18.639], [8.803, 3.866, 23.916], [8.764, 2.123, 21.952], [9.904, 0.122, 15.076], [7.117, 6.83, 19.29], [3.516, 2.125, 21.955], [10.307, 0.397, 20.424], [10.174, 3.868, 22.444], [1.312, 2.358, 19.927], [8.068, 5.119, 13.578], [9.314, 3.47, 17.552], [6.402, 2.046, 19.874], [6.039, 9.117, 22.152], [10.225, 1.801, 18.457], [10.193, 3.827, 20.359], [3.515, 9.116, 21.958], [3.552, 3.867, 23.914], [8.761, 5.617, 21.959], [2.26, 5.616, 23.544], [1.169, 9.243, 19.711], [1.418, 8.064, 15.862], [7.786, 6.475, 15.251], [2.26, 9.116, 23.542], [2.393, 2.812, 16.558], [8.803, 0.37, 23.906], [8.801, 7.368, 23.917], [7.509, 9.116, 23.54], [2.649, 9.204, 18.409], [10.177, 0.368, 22.439], [6.362, 3.866, 23.965], [3.511, 5.617, 21.957], [7.511, 2.118, 23.536], [3.551, 7.367, 23.912], [4.927, 0.368, 22.441], [6.364, 0.37, 23.965], [1.111, 3.866, 23.971], [3.917, 5.198, 19.58], [7.509, 5.616, 23.542], [5.287, 9.616, 17.975], [6.327, 3.594, 16.81], [1.114, 0.369, 23.965], [1.111, 7.37, 23.975], [6.361, 7.368, 23.968], [7.889, 2.198, 16.661], [2.819, 2.483, 18.521], [0.371, 7.421, 20.349], [4.923, 3.867, 22.44], [8.763, 9.114, 21.957], [7.662, 3.641, 18.957], [7.887, 0.606, 19.052], [0.789, 2.119, 22.152], [4.924, 7.365, 22.441], [9.744, 6.752, 15.299], [8.122, 5.392, 19.883], [0.789, 3.992, 17.581], [5.259, 3.779, 20.317], [3.156, 9.208, 15.994], [7.089, 7.888, 16.7], [3.56, 1.433, 13.904], [7.673, 7.79, 11.238], [5.013, 4.962, 17.802], [8.085, 4.755, 16.56], [0.02, 8.699, 14.221], [4.298, 7.335, 16.573], [6.106, 2.313, 13.642], [7.004, 0.004, 16.871], [0.98, 6.145, 16.578], [1.043, 1.233, 13.23], [5.609, 1.923, 18.066], [9.319, 2.401, 13.708], [4.31, 5.6, 16.021], [9.38, 4.09, 12.873], [2.685, 4.8, 15.857], [6.125, 4.418, 12.713], [7.725, 1.17, 12.524], [5.565, 0.324, 15.334]]}, "structure_after_r2SCAN": {"cell_angstrom": [10.5, 10.5, 29.0], "elements": "Si Si O O Si O O Si O Si Si Si O O O O Si Si O O O O Si O O O O O Si O Si O O O O O Si O Si O Si O O O O O O O O O Si O Si Si Si Si O Si O O O O O Si Si O O O O O O Si O Hf O Hf O O O O O O O O O Hf O Hf Hf O O O O O O Hf Hf O Hf Hf O O O O O O Hf Hf O Hf Hf Hf O O Hf O Hf O O Hf O Hf O O Hf Hf O Hf O O O O O O Hf O O O O Hf O Hf O O Sm O O O O O Sm O O Sm Sm O O O Ga Ga O Sm Sm O", "tags": "01100001000110100010110101011010010101101011100000010111000111101101010122212111112121121221121211112112222111212221222222221211222111221122111111111111111111111111", "positions_angstrom": [[4.136, 7.156, 6.224], [7.604, 8.727, 12.489], [8.134, 3.332, 11.36], [8.192, 3.64, 8.543], [0.783, 10.255, 5.876], [3.46, 0.611, 8.908], [5.888, 6.121, 8.443], [3.811, 6.454, 11.505], [10.328, 5.417, 7.821], [1.398, 2.364, 6.37], [1.23, 7.497, 5.796], [9.999, 0.23, 18.672], [3.374, 5.143, 10.66], [1.045, 3.868, 5.946], [2.835, 2.776, 10.095], [9.166, 0.664, 8.742], [3.33, 0.616, 7.301], [4.938, 7.411, 8.84], [4.831, 6.143, 12.676], [4.761, 0.127, 6.762], [0.631, 4.72, 12.134], [2.843, 5.934, 18.268], [5.347, 4.935, 7.421], [3.17, 0.539, 11.517], [4.253, 4.158, 8.33], [10.704, 9.422, 18.026], [7.31, 9.97, 6.977], [1.147, 6.258, 9.832], [9.035, 7.036, 10.656], [4.71, 5.647, 6.105], [8.816, 3.872, 9.982], [0.608, 2.029, 7.751], [0.932, 1.259, 5.241], [1.058, 0.773, 10.01], [3.703, 7.352, 7.783], [4.42, 7.46, 10.367], [5.804, 9.42, 7.046], [5.403, 3.516, 10.724], [1.026, 6.132, 11.455], [8.168, 1.87, 6.596], [10.476, 1.578, 9.138], [9.794, 10.191, 6.473], [6.491, 9.845, 12.194], [6.342, 4.974, 15.05], [2.685, 9.583, 13.681], [0.265, 6.257, 5.352], [1.03, 7.616, 7.425], [5.348, 8.243, 5.978], [2.071, 10.156, 6.895], [5.714, 8.797, 8.549], [7.937, 3.423, 6.969], [10.137, 2.918, 9.981], [8.584, 0.428, 7.22], [2.639, 1.188, 10.156], [4.056, 3.856, 9.945], [10.582, 1.473, 14.351], [6.418, 3.913, 6.792], [10.377, 4.962, 6.259], [2.784, 7.264, 5.368], [2.315, 6.892, 12.106], [7.51, 7.851, 13.833], [8.918, 5.444, 10.318], [0.719, 2.523, 15.464], [0.256, 6.779, 8.59], [2.741, 0.55, 13.065], [8.998, 9.624, 12.533], [2.973, 2.084, 6.672], [9.54, 7.652, 9.228], [0.846, 8.879, 5.025], [10.256, 7.178, 11.773], [8.918, 4.305, 6.014], [5.275, 1.605, 14.486], [4.113, 0.233, 23.552], [10.732, 7.23, 22.089], [6.599, 1.981, 21.789], [1.393, 5.396, 19.464], [6.596, 5.48, 21.796], [10.25, 5.487, 18.18], [3.318, 0.69, 16.441], [5.627, 0.486, 19.944], [5.188, 6.88, 19.661], [2.714, 0.464, 19.664], [1.347, 8.979, 21.797], [2.767, 3.994, 20.049], [1.345, 5.481, 21.802], [6.141, 7.537, 17.899], [5.05, 2.739, 15.657], [2.82, 1.982, 23.181], [4.295, 0.4, 18.346], [9.361, 3.73, 23.558], [9.322, 1.986, 21.593], [10.03, 0.083, 14.957], [7.666, 6.584, 18.955], [4.075, 1.988, 21.597], [10.813, 0.211, 20.068], [10.732, 3.731, 22.086], [1.826, 2.299, 19.479], [8.351, 5.172, 13.341], [9.902, 3.241, 17.083], [6.977, 1.892, 19.551], [6.597, 8.98, 21.794], [10.671, 1.614, 18.115], [10.693, 3.735, 20.008], [4.073, 8.979, 21.6], [4.11, 3.73, 23.555], [9.319, 5.48, 21.601], [2.818, 5.479, 23.186], [1.712, 9.121, 19.385], [1.92, 7.929, 15.536], [8.169, 6.397, 15.078], [2.818, 8.979, 23.184], [2.852, 2.671, 16.326], [9.361, 0.233, 23.548], [9.36, 7.23, 23.559], [8.067, 8.979, 23.182], [3.204, 9.065, 18.119], [10.735, 0.231, 22.08], [6.92, 3.729, 23.607], [4.07, 5.48, 21.599], [8.069, 1.982, 23.178], [4.11, 7.23, 23.554], [5.485, 0.231, 22.083], [6.922, 0.232, 23.607], [1.67, 3.729, 23.613], [4.463, 5.062, 19.33], [8.067, 5.479, 23.184], [5.767, 9.484, 17.623], [6.86, 3.474, 16.597], [1.672, 0.232, 23.607], [1.67, 7.233, 23.617], [6.919, 7.231, 23.61], [8.381, 2.079, 16.268], [3.501, 2.403, 18.212], [0.91, 7.286, 19.983], [5.482, 3.73, 22.082], [9.321, 8.977, 21.599], [8.19, 3.478, 18.565], [8.399, 0.397, 18.691], [1.347, 1.982, 21.794], [5.482, 7.228, 22.083], [10.1, 6.793, 14.933], [8.756, 5.198, 19.491], [1.433, 3.675, 17.563], [5.824, 3.629, 19.982], [3.778, 9.079, 15.693], [7.645, 7.792, 16.539], [3.751, 1.557, 13.866], [7.69, 7.661, 11.208], [5.539, 4.851, 17.564], [8.628, 4.637, 16.232], [0.441, 8.681, 13.923], [4.86, 7.161, 16.349], [6.329, 2.248, 13.43], [7.578, -0.184, 16.44], [1.351, 6.043, 16.249], [1.249, 1.166, 13.242], [6.176, 1.772, 17.761], [9.482, 2.3, 13.445], [4.739, 5.42, 15.861], [9.557, 4.011, 12.719], [3.118, 4.636, 15.59], [6.281, 4.464, 12.625], [7.806, 1.074, 12.148], [5.827, 0.202, 15.048]]}, "notes_on_the_results": {"known_limit": "Where our DFT code holds a lanthanide's 4f shell in the core, it uses pslibrary's PAW files with an added f projector. That projector was set by agreement with VASP, so a repeat in VASP isn't wholly independent. "}, "run_times": ["melt and quench of 2 cells with the learned potential PET-MAD, 64 runs (164 atoms): 3,313 to 5,301 s each on 4 vCPUs (AMD EPYC, Intel Xeon).", "r²SCAN relaxation in our DFT code, 128 runs (164 atoms): 157 to 1,051 s each on 16 vCPUs (AMD EPYC, Intel Xeon).", "HSE06 single point in our DFT code, 4 runs (164 atoms): 526 to 1,251 s each on 16 vCPUs (AMD EPYC, Intel Xeon)."]}